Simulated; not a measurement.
{"formula": "K2Th2PuTe6", "space_group": "C2/m", "property": "relaxed structure and formation energy", "method": {"name": "r²SCAN+rVV10", "program": "dft", "known_error": "On compounds of Pa to Cm in our tests, with or without rVV10, it missed over 50 measured formation enthalpies by 0.07 to 0.08 eV per atom and 147 volumes by 2.2% on average."}, "notes": ["A learned potential took the relaxation's first steps, and DFT finished it. No distortion of lower symmetry was looked for, except any that an order of spins or orbitals brings, so the crystal may be unstable against one.", "The values with spin–orbit coupling rest on a further run, with no atom moved and the spins started along c. All the others leave it out. With Pa to Cm we haven't tested the coupling's effect on the formation energy against measurement, and it can differ much between functionals and between programs.", "The hull is built from a list of measured and predicted phases of these elements, in the same method. Most of those were relaxed by a learned potential and then loosely by DFT, which in a few left the potential's cell as it was.", "In our tests the cohesive energies of Th to Cm missed by up to 1 eV per atom.", "The density takes Pu's mass number as 244.", "The states at the Fermi level are averaged over about 0.1 eV.", "A label such as Te1 counts that element's sites, in the structure's order.", "The formation energy is relative to bcc K, fcc Th, distorted δ-Pu (not its usual form, antiferromagnetic in r²SCAN+rVV10, unlike the real metal) and trigonal Te.", "Our list of phases has no other structure of this formula, so none was compared.", "A partly filled 5f shell has several states in r²SCAN, and a calculation can end in one that is up to 0.1 eV per atom above the lowest, with another gap and another ranking of the magnetic orders. In our tests, r²SCAN's volumes for metals with moments on plutonium ran from 6% too small to 10% too large.", "The moments on plutonium are the spins alone, without the orbital moment, which opposes the spin and is usually as large or larger. The real moments on plutonium, and their order, may be quite different, and in many such metals they vanish. With five 5f electrons plutonium's real moment is about 1 μB at most, and with six it is zero, so a larger spin here doesn't mean a larger real moment.", "Thorium and plutonium have no stable isotopes, so this crystal is radioactive.", "DFT can miss strong correlation in the 5f bands of plutonium, so the real states at the Fermi level may be quite different.", "r²SCAN+rVV10 can give a metal moments that are too large, or that the real one lacks, and can choose the wrong order."], "caution": "Some of these results are doubtful; see the notes after them.", "structure": {"cell": {"a": 7.85, "b": 13.609, "c": 8.572, "beta": 107.51}, "sites": [["K", "4g", 0, 0.1643, 0], ["Th", "4h", 0, 0.3327, 0.5], ["Pu", "2c", 0, 0, 0.5], ["Te", "4i", 0.2705, 0, 0.2824], ["Te", "8j", 0.2424, 0.1684, 0.718]], "relaxed_in": "r²SCAN+rVV10", "before_relaxation": {"source": "a calculated one from the Alexandria database", "space_group": "C2/m", "cell": {"a": 7.861, "b": 13.65, "c": 8.813, "beta": 107.14}, "sites": [["K", "4g", 0, 0.1652, 0], ["Th", "4h", 0, 0.3334, 0.5], ["Pu", "2c", 0, 0, 0.5], ["Te", "4i", 0.2694, 0, 0.2884], ["Te", "8j", 0.2392, 0.1686, 0.7115]]}}, "values": {"formation_energy_eV_per_atom": -1.426, "energy_above_hull_meV_per_atom": 44, "cohesive_energy_eV_per_atom": 4.45, "band_gap_eV": 0.0, "states_at_fermi_level_per_eV_per_atom": 0.48, "unenhanced_sommerfeld_coefficient_mJ_per_K2_per_mol_of_atoms": 1.13, "density_g_per_cm3": 5.9, "volume_Å3_per_atom": 39.7, "magnetic_order": "ferromagnetic", "kind_of_order_is_decided_in_this_method": false, "net_moment_μB_per_formula_unit": 6.0, "formation_energy_with_spin_orbit_eV_per_atom": -1.406, "band_gap_with_spin_orbit_eV": 0.0, "states_at_fermi_level_with_spin_orbit_per_eV_per_atom": 0.56, "dimensions_of_bonding": 3, "is_polar": false, "nearest_neighbours_Å": {"Th–Te": 3.14, "Pu–Te": 3.2, "K–Te": 3.49}, "neighbours": {"K": "6 Te (2 at 3.49 and 4 at 3.50 Å) [KTe₆ octahedron, angles 80 to 101°]", "Th": "6 Te (4 at 3.14 and 2 at 3.16 Å) [ThTe₆ octahedron]", "Pu": "6 Te (4 at 3.20 and 2 at 3.22 Å) [PuTe₆ octahedron]", "Te1": "2 Th at 3.14 Å, 1 Pu at 3.22 Å and 2 K at 3.50 Å", "Te2": "2 Th at 3.14 and 3.16 Å, 1 Pu at 3.20 Å and 2 K at 3.49 and 3.50 Å"}, "lowest_mixture_of_other_formulas": [{"formula": "K2ThTe3", "space_group": "C2/m", "share_of_atoms": 0.545, "formation_energy_eV_per_atom": -1.471, "structure_is_by_analogy": true}, {"formula": "Th7Te12", "space_group": "P-6", "share_of_atoms": 0.247, "formation_energy_eV_per_atom": -1.46, "structure_is_from": "the Materials Project"}, {"formula": "Pu3Te4", "space_group": "I-43d", "share_of_atoms": 0.182, "formation_energy_eV_per_atom": -1.486, "structure_is_by_analogy": true}, {"formula": "PuTe", "space_group": "Fm-3m", "share_of_atoms": 0.026, "formation_energy_eV_per_atom": -1.446, "structure_is_from": "the Materials Project"}], "energy_above_that_mixture_meV_per_atom": 44}, "notes_on_the_results": {"notes": ["Through its 6 Te, Th shares edges with 3 Th and 3 Pu. Through its 6 Te, Pu shares edges with 6 Th. That count leaves out K.", "The magnetic order is undecided, since the lowest states are too close to rank with confidence."]}, "run_times": {"relaxation_and_ground_state": ["The learned potential PET-OMat, first guess at the structure, which DFT may not use (11 atoms): 12 s on 4 vCPUs (AMD EPYC).", "r²SCAN+rVV10 single point (11 atoms, 3×3×3 k-mesh, spin-polarised): 90 s on 4 vCPUs (AMD EPYC).", "r²SCAN+rVV10 single point, 12 runs (spin-polarised, light settings): from 35 s (11 atoms, 96 k-points) to 8.6 min (44 atoms, 40 k-points) on 16 vCPUs (Intel Xeon), summing to 28 min.", "r²SCAN+rVV10 relaxation, 4 runs (spin-polarised): from 6.1 min (11 atoms, 240 k-points, 2 steps) to 15 min (22 atoms, 120 k-points, 2 steps) on 16 vCPUs (Intel Xeon), summing to 34 min.", "r²SCAN+rVV10 single point with band energies, 3 runs (11 atoms, 240 k-points, spin-polarised): from 3.2 min (bands at 196 k-points) to 5.3 min (bands at 38 k-points) on 16 vCPUs (Intel Xeon), summing to 13 min.", "r²SCAN+rVV10 single point with density of states (11 atoms, 45 k-points, 360-point k-mesh for the density of states, spin-polarised): 1.9 min on 16 vCPUs (Intel Xeon).", "r²SCAN+rVV10+SOC single point with density of states (11 atoms, 45 k-points, 360-point k-mesh for the density of states): 12 min on 16 vCPUs (AMD EPYC).", "Together these used 24 vCPU-hours."]}}